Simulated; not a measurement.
{"title": "Selective deposition: binding and first reactions of BuPO₃H₂ [butylphosphonic acid] on methylated amorphous SiO₂ (a model of SiOCH), with 2.8 Si–CH₃ and 1.4 OH per nm²", "notation": "A star marks what is bound to the surface.", "series": [{"series": "Selective deposition: BuPO₃H₂ [butylphosphonic acid] on each surface", "what_changes": "the surface"}, {"series": "Selective deposition: each inhibitor on methylated amorphous SiO₂ (a model of SiOCH), with 2.8 Si–CH₃ and 1.4 OH per nm²", "what_changes": "the inhibitor"}], "method": {"slab": "The slab was cut from a glass that the learned potential PET-MAD-S 1.6 quenched from the melt, and that r²SCAN+rVV10 relaxed to zero stress. Its lower part is held, and the cut bonds there are capped with H or OH. That potential chose which silanols to condense, and CH₃ then took the place of four of the six OH that were left. One OH lies in the open, and the other is sheltered, on a Si that also bears a CH₃. r²SCAN+rVV10 relaxed that, and found none of a learned potential's annealed forms lower. For this record DFT relaxed all but the 34 held atoms of the slab's 109 (Si₂₉C₄H₂₀O₅₆), in a periodic cell of 12.05 by 12.04 Å at 91° (1.45 nm²) that is 35 Å high.", "dft": "Plane-wave PAW DFT, with a cutoff of 540 eV (around which the plane waves fade out), the Γ point alone, Gaussian smearing of 0.01 eV and a dipole correction. Each gas is one molecule in a box, at the same cutoff. Structures were converged on r²SCAN+rVV10's own forces, to 0.03 eV/Å unless a doubt says otherwise, by our optimiser, in which a learned potential only chooses the next point. Each energy is then a single point with a search for lower electronic states, magnetic ones included. The values in HSE06-D3(BJ), optB88-vdW, rev-vdW-DF2 and ωB97M-V are such single points on r²SCAN+rVV10's structures, and not those methods' own minima or saddles.", "search_for_poses": "Poses of the whole molecule were proposed by the learned potential PET-MAD-S 1.6.0 and another learned potential, from 240 starts and by brief heating. DFT relaxed 7 of the lowest. The bound state is the lowest that stayed whole, of those and of the reactions' own starts, and a lower one may exist.", "search_for_reactions": "The sorts of reaction were chosen by rule, from the molecule's groups and the face's sites. Each was searched with the potential PET-MAD (PET-MAD-S 1.6, learned from r²SCAN without spin), with D3(BJ) added, from many docked starts at a few sites of each kind and from the lowest poses, by climbing from half-made bonds and by driving them. A second search with a learned potential proposed further paths. DFT followed the likeliest paths of the likeliest sorts, going by their tops and by how firmly their products are held. A product is its own path's, and a lower one may lie at another site. A saddle has a negative curvature in DFT, and was followed down on both sides. No barrier was searched for between the gas, the bound state and a path's own start, unless its outcome or doubts say so. A lower path, or another reaction altogether, may exist.", "warnings": "The optimiser's points go through the program's interface for dynamics, which can warn of a trajectory's energy whenever the search jumps to an unrelated structure. A real change of electronic state at a given structure shows against its single point, and is then listed as a doubt.", "states": "All of these are r²SCAN+rVV10's, unless a key names another method. An atom's number is its place in the cell, and a bonded neighbour is any atom within about 1.3 times the sum of the covalent radii, which at a saddle can be a mere contact. Energies count from the surface before the step, with any arriving gas far away. An imaginary wavenumber is from DFT's curvature along a direction that the optimiser's model gave, so its size is a lower limit. A slab's gap and edges are those of the whole thin slab at its k-points, surface states and underside included, so they aren't the material's own. Where a molecule has no bound empty level, its LUMO is a state of its box. The dipole is the whole cell's, and is positive where its positive end is on top. Lists of vibrations hold the other atoms still, and so can give a smaller imaginary one. Positions are those of the molecule and the atoms that hold it, with the vacuum along +z."}, "known_errors": ["This method's transition states missed our check against measurements: r²SCAN+rVV10 put 18 of 19, mostly of small molecules on silicon and metals, lower against the gas than experiments do, and was off by 0.38 eV on average (76% of their mean size, or 3.7 decades in a rate at 250 °C), and rev-vdW-DF2 by 0.30 eV (59%). A second check judged r²SCAN+rVV10's mean errors by pass marks that we fixed beforehand. Its measurements are mostly of small molecules, and its desorptions mostly of weakly bound ones, near 200 K. The 55 free-energy barriers to desorption from metals were 22% off, mostly too high, which passes, but is no better than guessing one value for all (rev-vdW-DF2 was 30% off, mostly too low, and misses). Without Au and Ag r²SCAN+rVV10's error is 32%, which would miss. The 31 on bare oxides and graphite were 18% off, which passes (rev-vdW-DF2 was 29% off, and misses). The 20 prefactors of desorption were 1.5 decades off, mostly too high, which only just passes, but is no better than guessing one value for all. The 16 free-energy barriers to a first reaction on metals were 26% off, mostly too low, which misses (rev-vdW-DF2 was 26% off, mostly too low, and misses). The 14 free-energy barriers to a layer's decomposition on metals were 51% off, mostly too high, which misses, and is no better than guessing one value for all (rev-vdW-DF2 was 50% off, and misses). The worst was four times too high, in a perfect layer that left its fragments no free site, and 3 more layers gave no value. The 10 chances that a precursor reacts at a collision were 4.2 decades off, too high in 8, which misses, and is no better than guessing one value for all (rev-vdW-DF2 was 4.0 decades off, too high in 8, and misses). About half of those references are our estimates from the dose that saturates a face, whereas the calculation is for its best site. The 12 chances that H₂ or CH₄ reacts at a collision with a metal were 1.6 decades off, too high in 12, which passes (rev-vdW-DF2 was 1.0 decades off, too high in 10, and passes). The 43 full layers' densities were 27% off, which misses. On metals the outcome was right for 42 of 43 molecules that react on heating, and 18 of 27 that leave whole, which misses. Another 5 of its slowest cases hadn't ended. No rate was checked for a precursor of Mo, Ru or Hf, on a native oxide, or for any precursor on a layer.", "In r²SCAN+rVV10, 39 bound states moved by 0.02 eV on average (1% of the binding), and by 0.2 eV at most. The tops of 34 fastest reactions moved by 0.11 eV (11% of the barrier): four were lower by 0.1 to 0.5 eV, and three were higher, the worst by 0.8 and 1.2 eV. Once a slower reaction's top fell by 0.5 eV, which made it the fastest. Both searches share their potentials and their rules for sites, so they can miss the same path.", "Outside the rates, energies are electronic ones, extrapolated to no smearing, with no zero-point, thermal or entropy terms and no spin–orbit coupling. They hold for this slab and coverage, and the slab's size wasn't varied for this case.", "The face is one ideal slab, without steps, defects or impurities other than any that its description names, and it carries one such molecule in each cell.", "These are calculated steps on ideal slabs, and no forecast of whether or where a film grows, even where the methods agree. A rule that we built on such steps called 22 of 50 published cases of selective deposition rightly (44%), where always saying “no selectivity” gets 25.", "The SiOCH slab may not be in its lowest form. "], "doubts": ["This is one patch of 1.5 nm² of one glass, whose sites differ from each other and from other patches'. It has strained small rings, and hollows about 5 Å deep. Its methyls are all on top, where a real low-k film also has them inside, and often pores."], "binding": {"value": {"quantity": "adsorption energy, which is negative where it binds. With its sign turned it's the barrier to desorption, if none lies in the way of adsorption", "eV": {"r²SCAN+rVV10": -1.29, "HSE06-D3(BJ)": -1.35, "optB88-vdW": -1.42, "rev-vdW-DF2": -1.19, "ωB97M-V": -1.29}, "agreement": "The slab's 5 methods with dispersion agree on the sign, and span 0.23 eV, or 18% of r²SCAN+rVV10's value."}, "relaxed_poses_above_the_lowest_in_r²SCAN+rVV10_eV": "0.00, 0.00, 0.00, 0.00, 0.28, 0.38, 0.39. These are the relaxations' own energies, before any search for a lower magnetic state.", "held_by": "1 hydrogen bond between its O and the face's H and 2 hydrogen bonds between its H and the face's O", "shortest_distances_Å": {"its O to the face's H": 1.67, "its H to the face's O": 1.85}, "states": {"the surface alone": {"bonded_neighbours_Å": {"O77": "Si69 1.61, Si74 1.62", "H107": "O106 0.96"}, "bader_charges_e": {"O77": -1.68, "H107": 0.61}, "gap_eV": {"r²SCAN+rVV10": 6.29, "HSE06-D3(BJ)": 7.33}, "band_edges_from_the_vacuum_eV": {"r²SCAN+rVV10": {"highest_filled": -7.73, "lowest_empty": -1.43}, "HSE06-D3(BJ)": {"highest_filled": -8.57, "lowest_empty": -1.24}}, "dipole_e_Å": -0.13}, "the free molecule": {"bonded_neighbours_Å": {"P114": "O115 1.47, O116 1.60, O117 1.60, C113 1.79", "O115": "P114 1.47", "H128": "O117 0.96"}, "bader_charges_e": {"P114": 3.63, "O115": -1.54, "H128": 0.61}, "homo_lumo_gap_eV": {"r²SCAN+rVV10": 6.79, "HSE06-D3(BJ)": 7.35}}, "the bound molecule": {"bonded_neighbours_Å": {"O77": "Si69 1.63, Si74 1.64", "H107": "O106 0.99", "P114": "O115 1.48, O117 1.57, O116 1.60, C113 1.79", "O115": "P114 1.48", "H128": "O117 0.98"}, "bader_charges_e": {"O77": -1.68, "H107": 0.65, "P114": 3.65, "O115": -1.54, "H128": 0.66, "sum over the atoms from the gas": 0.0}, "gap_eV": {"r²SCAN+rVV10": 6.0, "HSE06-D3(BJ)": 7.01}, "dipole_e_Å": -0.07}}, "vibrations": {"method": "r²SCAN+rVV10, harmonic, with imaginary wavenumbers written as negative", "moving_atoms": "C4H12O5P", "zero_point_energy_less_the_reactants_eV": 0.07, "wavenumbers_per_cm": [3678, 3488, 3132, 3100, 3098, 3090, 3069, 3048, 3036, 3021, 3019, 3004, 1502, 1494, 1483, 1479, 1439, 1405, 1377, 1368, 1325, 1301, 1246, 1226, 1203, 1108, 1106, 1076, 1069, 1049, 1029, 976, 946, 938, 913, 882, 878, 863, 798, 763, 754, 727, 597, 524, 501, 496, 485, 431, 421, 390, 347, 328, 313, 295, 270, 232, 164, 133, 125, 89, 67, 57, 46, 38, 28, 12]}, "positions_Å": "Si69 6.16 -0.79 14.40; Si74 7.38 1.88 14.91; O77 6.19 0.75 14.93; O106 -0.88 0.92 15.87; H107 0.09 0.99 15.70; C110 -0.62 2.29 19.38; C111 0.79 1.80 19.71; C112 1.60 1.41 18.48; C113 1.89 2.60 17.56; P114 2.59 2.10 16.00; O115 1.67 1.24 15.20; O116 3.02 3.42 15.21; O117 3.95 1.46 16.44; H118 -0.60 3.24 18.83; H119 -1.14 1.56 18.76; H120 -1.20 2.45 20.29; H121 0.72 0.93 20.37; H122 1.33 2.57 20.28; H123 2.55 0.96 18.79; H124 1.06 0.65 17.93; H125 0.96 3.12 17.31; H126 2.55 3.33 18.03; H127 2.50 3.59 14.41; H128 4.59 1.16 15.76"}, "reactions": [{"sort": "condensation of its O–H with the face's O–H group", "equation": "OH* + BuPO₃H₂ → O₂P(OH)Bu* + H₂O", "reacting_bonds": {"where_the_path's_search_began": "in place of an OH bonded to one Si, with the acid's other O binding", "bonds_to_form": ["H127–O106", "Si71–O115"], "bonds_to_break": ["O116–H127", "Si71–O106"]}, "outcome": "One saddle was found on the path. At the path's start the molecule had already made a five-fold adduct with the face. Driven back in DFT, that met no clear barrier. The product has a lower form, which DFT relaxed from another start, and the way to it wasn't calculated.", "clusters": "A value “on a cluster” is the slab's in ωB97M-V, plus the named method's less ωB97M-V's on C4H15O7PSi, which is cut from each structure around the reacting atoms, with H on its 3 cut bonds. A gas is its own cluster. Those runs are the DFT code's, all-electron and scalar-relativistic, with the functionals in x2c-TZVPPall with added diffuse functions, and with no counterpoise correction. CCSD(T) is on restricted Hartree–Fock orbitals, with a frozen core and frozen natural orbitals, in x2c-TZVPPall, and MP2 adds the step to x2c-QZVPPall with diffuse functions, without extrapolating. Whatever the cluster leaves out, such as most of a molecule's binding by dispersion, stays the hybrid's. As a test of the cut, the change from r²SCAN+rVV10 to ωB97M-V in the barrier differs by 0.02 eV between cluster and slab, or 4% of that value.", "values": [{"quantity": "barrier, from the bound molecule to the highest saddle", "eV": {"r²SCAN+rVV10": 0.79, "HSE06-D3(BJ)": 0.85, "optB88-vdW": 0.85, "rev-vdW-DF2": 0.8, "ωB97M-V": 0.78}, "agreement": "The slab's 5 methods with dispersion span 0.07 eV, or 9% of r²SCAN+rVV10's value."}, {"quantity": "energy of the highest saddle, from the reactants apart", "eV": {"r²SCAN+rVV10": -0.51, "CCSD(T) on a cluster": -0.44, "HSE06-D3(BJ)": -0.5, "optB88-vdW": -0.57, "rev-vdW-DF2": -0.39, "ωB97M-V": -0.51}, "agreement": "The slab's 5 methods with dispersion agree on the sign, and span 0.18 eV, or 35% of r²SCAN+rVV10's value."}, {"quantity": "reaction energy with all the products on the surface, from the reactants apart", "eV": {"r²SCAN+rVV10": -0.85, "CCSD(T) on a cluster": -0.89, "HSE06-D3(BJ)": -0.9, "optB88-vdW": -0.97, "rev-vdW-DF2": -0.74, "ωB97M-V": -0.88}, "agreement": "The slab's 5 methods with dispersion agree on the sign, and span 0.23 eV, or 27% of r²SCAN+rVV10's value."}, {"quantity": "reaction energy with the by-product in the gas, from the reactants apart", "eV": {"r²SCAN+rVV10": -0.32, "CCSD(T) on a cluster": -0.39, "HSE06-D3(BJ)": -0.42, "optB88-vdW": -0.45, "rev-vdW-DF2": -0.29, "ωB97M-V": -0.37}, "agreement": "The slab's 5 methods with dispersion agree on the sign, and span 0.16 eV, or 50% of r²SCAN+rVV10's value."}, {"quantity": "the same, with the product in its settled form", "eV": {"r²SCAN+rVV10": -0.58, "HSE06-D3(BJ)": -0.67, "optB88-vdW": -0.74, "rev-vdW-DF2": -0.48, "ωB97M-V": -0.69}, "agreement": "The slab's 5 methods with dispersion agree on the sign, and span 0.26 eV, or 45% of r²SCAN+rVV10's value."}, {"quantity": "desorption energy of the by-product, which includes the surface's relaxation afterwards, with no barrier searched for", "eV": {"r²SCAN+rVV10": 0.53, "CCSD(T) on a cluster": 0.5, "HSE06-D3(BJ)": 0.48, "optB88-vdW": 0.53, "rev-vdW-DF2": 0.46, "ωB97M-V": 0.5}, "agreement": "The slab's 5 methods with dispersion agree on the sign, and span 0.07 eV, or 13% of r²SCAN+rVV10's value."}], "states": [{"state": "the path's start", "is": "a minimum", "energy_eV": -1.0, "lengths_Å": {"H127–O106": 1.61, "Si71–O115": 1.87, "O116–H127": 1.01, "Si71–O106": 1.7}, "bonded_neighbours_Å": {"Si71": "O78 1.64, O66 1.68, O106 1.70, O65 1.70, O115 1.87", "O106": "H107 0.96, Si71 1.70", "O115": "P114 1.51, Si71 1.87", "O116": "H127 1.01, P114 1.56", "H127": "O116 1.01"}, "bader_charges_e": {"Si71": 3.37, "O106": -1.41, "O115": -1.59, "O116": -1.46, "H127": 0.67, "sum over the atoms from the gas": -0.03}, "gap_eV": {"r²SCAN+rVV10": 5.93, "HSE06-D3(BJ)": 6.9}, "dipole_e_Å": 0.43}, {"state": "the saddle", "is": "a saddle", "energy_eV": -0.51, "lengths_Å": {"H127–O106": 1.0, "Si71–O115": 1.68, "O116–H127": 1.62, "Si71–O106": 2.16}, "angles_deg": {"O116–H127–O106": 155, "Si71–O106–H127": 113, "O106–Si71–O115": 80}, "imaginary_wavenumber_per_cm": 89, "bonded_neighbours_Å": {"Si71": "O66 1.65, O78 1.65, O65 1.65, O115 1.68, O106 2.16", "O106": "H107 0.96, H127 1.00, Si71 2.16", "O115": "P114 1.58, Si71 1.68", "O116": "P114 1.49", "H127": "O106 1.00"}, "bader_charges_e": {"Si71": 3.36, "O106": -1.27, "O115": -1.64, "O116": -1.53, "H127": 0.66}, "gap_eV": {"r²SCAN+rVV10": 6.0, "HSE06-D3(BJ)": 7.03}, "dipole_e_Å": 0.16}, {"state": "the path's end", "is": "a minimum", "energy_eV": -0.85, "lengths_Å": {"H127–O106": 0.97, "Si71–O115": 1.63, "O116–H127": 1.86, "Si71–O106": 3.72}, "bonded_neighbours_Å": {"Si71": "O78 1.61, O65 1.61, O115 1.63, O66 1.63", "O106": "H107 0.96, H127 0.97", "O115": "P114 1.59, Si71 1.63", "O116": "P114 1.47", "H127": "O106 0.97"}, "bader_charges_e": {"Si71": 3.36, "O106": -1.19, "O115": -1.64, "O116": -1.53, "H127": 0.61}, "gap_eV": {"r²SCAN+rVV10": 5.35, "HSE06-D3(BJ)": 6.52}, "dipole_e_Å": 0.04}, {"state": "the surface after the step", "is": "a minimum", "lengths_Å": {"Si71–O115": 1.62}, "bonded_neighbours_Å": {"Si71": "O78 1.61, O65 1.62, O115 1.62, O66 1.63", "O115": "P114 1.60, Si71 1.62", "O116": "P114 1.46"}, "bader_charges_e": {"Si71": 3.36, "O115": -1.65, "O116": -1.52}, "gap_eV": {"r²SCAN+rVV10": 5.49, "HSE06-D3(BJ)": 6.49}, "band_edges_from_the_vacuum_eV": {"r²SCAN+rVV10": {"highest_filled": -6.83, "lowest_empty": -1.34}, "HSE06-D3(BJ)": {"highest_filled": -7.62, "lowest_empty": -1.13}}, "dipole_e_Å": -0.09}, {"state": "the leaving gas", "is": "a molecule of H₂O", "lengths_Å": {"H127–O106": 0.96}, "bonded_neighbours_Å": {"O106": "H127 0.96, H107 0.96", "H127": "O106 0.96"}, "bader_charges_e": {"O106": -1.13, "H127": 0.57}, "homo_lumo_gap_eV": {"r²SCAN+rVV10": 7.22, "HSE06-D3(BJ)": 7.97}}, {"state": "the settled product", "bonded_neighbours_Å": {"Si71": "O78 1.60, O65 1.61, O66 1.63, O115 1.64", "O115": "P114 1.59, Si71 1.64", "O116": "P114 1.47"}, "bader_charges_e": {"Si71": 3.36, "O115": -1.64, "O116": -1.54}, "gap_eV": {"r²SCAN+rVV10": 5.96, "HSE06-D3(BJ)": 6.92}, "dipole_e_Å": 0.14}], "vibrations_at_its_top": {"method": "r²SCAN+rVV10, harmonic, with imaginary wavenumbers written as negative", "moving_atoms": "C4H12O6PSi", "zero_point_energy_less_the_reactants_eV": 0.08, "wavenumbers_per_cm": [3840, 3515, 3098, 3088, 3083, 3059, 3031, 3026, 3024, 3018, 3015, 2997, 1602, 1504, 1494, 1489, 1480, 1439, 1404, 1381, 1338, 1330, 1303, 1250, 1223, 1196, 1110, 1083, 1070, 1068, 1064, 1016, 998, 983, 930, 904, 899, 833, 812, 775, 734, 705, 682, 611, 589, 558, 544, 491, 469, 438, 427, 393, 373, 347, 339, 333, 306, 278, 261, 247, 233, 191, 174, 148, 141, 123, 74, 67, 45, 22, -5, -69]}, "positions_Å": {"the saddle": "O65 10.81 1.76 13.47; O66 10.64 -0.90 13.85; Si71 10.39 0.57 14.54; O78 8.79 0.99 14.60; O106 12.52 0.74 14.88; H107 12.92 1.60 14.74; C110 6.73 -0.39 19.98; C111 8.23 -0.15 20.01; C112 8.91 -0.63 18.73; C113 10.42 -0.39 18.72; P114 11.18 -0.73 17.15; O115 10.44 0.28 16.19; O116 12.66 -0.58 17.07; O117 10.66 -2.19 16.81; H118 6.26 0.13 19.14; H119 6.50 -1.45 19.87; H120 6.25 -0.04 20.90; H121 8.68 -0.67 20.87; H122 8.44 0.91 20.15; H123 8.71 -1.70 18.58; H124 8.46 -0.12 17.87; H125 10.65 0.65 18.96; H126 10.92 -1.01 19.47; H127 12.81 0.35 15.76; H128 11.25 -2.75 16.26", "the surface after the step": "O65 10.77 1.77 13.44; O66 10.55 -0.86 13.77; Si71 10.28 0.61 14.45; O78 8.75 0.96 14.79; C110 7.12 0.09 19.63; C111 8.59 0.49 19.59; C112 9.31 -0.11 18.39; C113 10.82 0.13 18.40; P114 11.65 -0.41 16.91; O115 11.13 0.65 15.83; O116 13.11 -0.51 16.94; O117 10.88 -1.76 16.56; H118 6.60 0.40 18.72; H119 7.02 -0.99 19.72; H120 6.61 0.55 20.48; H121 9.09 0.16 20.51; H122 8.69 1.58 19.56; H123 9.13 -1.19 18.36; H124 8.88 0.30 17.47; H125 11.05 1.20 18.52; H126 11.29 -0.39 19.24; H128 11.43 -2.49 16.21"}}, {"sort": "scission of its O–H bond", "equation": "BuPO₃H₂ → O₂P(OH)Bu* + H*, by O–H scission, opening one of the face's Si–O bonds", "reacting_bonds": {"where_the_path's_search_began": "with the molecule's H brought to an O atom bonded to two Si, and its O to a Si atom bonded to one C and three O, across the bond between those", "bonds_to_form": ["H127–O70", "O115–Si72"], "bonds_to_break": ["O116–H127", "O70–Si72"]}, "outcome": "One saddle was found on the path. Another proposed path has a saddle 0.29 eV lower in r²SCAN+rVV10, but was passed over, as its product was poorer or its other stages higher or not found.", "values": [{"quantity": "barrier, from the bound molecule to the highest saddle", "eV": {"r²SCAN+rVV10": 1.63, "HSE06-D3(BJ)": 1.68, "optB88-vdW": 1.57, "rev-vdW-DF2": 1.55, "ωB97M-V": 1.61}, "agreement": "The slab's 5 methods with dispersion span 0.13 eV, or 8% of r²SCAN+rVV10's value."}, {"quantity": "energy of the highest saddle, from the reactants apart", "eV": {"r²SCAN+rVV10": 0.34, "HSE06-D3(BJ)": 0.33, "optB88-vdW": 0.15, "rev-vdW-DF2": 0.36, "ωB97M-V": 0.32}, "agreement": "The slab's 5 methods with dispersion agree on the sign, and span 0.21 eV, or 62% of r²SCAN+rVV10's value."}, {"quantity": "reaction energy with all the products on the surface, from the reactants apart", "eV": {"r²SCAN+rVV10": -0.59, "HSE06-D3(BJ)": -0.68, "optB88-vdW": -0.76, "rev-vdW-DF2": -0.54, "ωB97M-V": -0.61}, "agreement": "The slab's 5 methods with dispersion agree on the sign, and span 0.22 eV, or 37% of r²SCAN+rVV10's value."}], "states": [{"state": "the saddle", "is": "a saddle", "energy_eV": 0.34, "lengths_Å": {"H127–O70": 1.04, "O115–Si72": 1.77, "O116–H127": 1.49, "O70–Si72": 2.07}, "angles_deg": {"O116–H127–O70": 165, "Si72–O70–H127": 108, "O70–Si72–O115": 81}, "imaginary_wavenumber_per_cm": 73, "bonded_neighbours_Å": {"O70": "H127 1.04, Si79 1.66, Si72 2.07", "Si72": "O108 1.64, O60 1.68, O115 1.77, O70 2.07, C102 1.88", "O115": "P114 1.55, Si72 1.77", "O116": "P114 1.50", "H127": "O70 1.04"}, "bader_charges_e": {"O70": -1.53, "Si72": 3.22, "O115": -1.63, "O116": -1.52, "H127": 0.65, "sum over the atoms from the gas": -0.14}, "gap_eV": {"r²SCAN+rVV10": 5.69, "HSE06-D3(BJ)": 6.6}, "dipole_e_Å": 0.12}, {"state": "the path's end", "is": "a minimum", "energy_eV": -0.59, "lengths_Å": {"H127–O70": 1.01, "O115–Si72": 1.68, "O116–H127": 1.59, "O70–Si72": 3.2}, "bonded_neighbours_Å": {"O70": "H127 1.01, Si79 1.61", "Si72": "O60 1.63, O108 1.64, O115 1.68, C102 1.84", "O115": "P114 1.59, Si72 1.68", "O116": "P114 1.48", "H127": "O70 1.01"}, "bader_charges_e": {"O70": -1.51, "Si72": 3.23, "O115": -1.64, "O116": -1.53, "H127": 0.67, "sum over the atoms from the gas": -0.17}, "gap_eV": {"r²SCAN+rVV10": 5.94, "HSE06-D3(BJ)": 6.98}, "dipole_e_Å": -0.06}]}], "rates": {"about": "Rates are by transition-state theory, from each named method's energies on r²SCAN+rVV10's structures, with a value for each temperature. The spread is the range of the methods' logarithms. rev-vdW-DF2 and optB88-vdW are close kin, so their agreement shows little. Gases are ideal, with their translation, rigid rotation, symmetry number and spin. Calculated vibrations are r²SCAN+rVV10's harmonic ones, of the whole molecule and of the surface's light atoms that it engages. A small imaginary one counts as real, and any under 50 cm⁻¹ is raised to that. Estimated vibrations come from a rule of ours, which turns a gas's rigid motions into soft vibrations and is fitted to calculated ones, so their prefactors are only typical ones. On 919 calculated states, most of them outside that fit, it misses the free energy's thermal part by 12% on average (about 13-fold in a rate at 280 °C), and by far more with bulky ligands, so it's shifted to match a like calculated state where there is one. Every site is taken to cover 0.2 nm², to match the calculated one, to ignore its neighbours and to trap each molecule that strikes it while it's empty. Desorption follows from that by detailed balance. “At once” marks a constant over kT/h, about 10¹³ s⁻¹, where this theory fails and no spread is given. A reaction's rate is how fast an unreacted site is converted for good, if that were its only reaction. A product can fall back until its by-product leaves, or until a further step uses it up, which is assumed to take a second. Only the time that a site spends unreacted is counted, so a rate can exceed that step's. The rate includes the wait for a molecule, so it can't exceed the collisions, and methods that all reach that limit may still differ on the barrier. Tunnelling, other conformers and a weakly bound molecule's free gliding are left out, so the spread isn't the whole error. These are single steps on an ideal face, and not rates of growth.", "celsius": [150, 250, 350, 450], "gas_pressure_Pa": 10, "log10_collisions_with_a_site_per_second": [4.3, 4.3, 4.3, 4.2], "the_whole_molecule": {"vibrations": "calculated", "entropy_of_adsorption_J_per_mol_K_at_250_C_and_1_bar": -218, "desorption": {"log10_prefactor_per_second_at_250_C": 19.5, "arrhenius_activation_energy_eV_at_250_C": {"r²SCAN+rVV10": 1.2, "rev-vdW-DF2": 1.1, "optB88-vdW": 1.33, "HSE06-D3(BJ)": 1.26, "ωB97M-V": 1.2}, "log10_rate_constant_per_second": {"r²SCAN+rVV10": [5.1, 7.9, 9.7, 11.1], "rev-vdW-DF2": [6.4, 8.9, 10.6, 11.8], "optB88-vdW": [3.6, 6.6, 8.7, 10.1], "HSE06-D3(BJ)": [4.4, 7.3, 9.3, 10.6], "ωB97M-V": [5.1, 7.9, 9.7, 11.0], "spread": [2.8, 2.3, 1.9, 1.7]}}, "log10_share_of_sites_taken_if_it_did_not_react": {"r²SCAN+rVV10": [-0.9, -3.6, -5.5, -6.8], "rev-vdW-DF2": [-2.0, -4.6, -6.3, -7.5], "optB88-vdW": [-0.1, -2.3, -4.4, -5.9], "HSE06-D3(BJ)": [-0.4, -3.0, -5.0, -6.4], "ωB97M-V": [-0.9, -3.6, -5.5, -6.8], "spread": [1.9, 2.3, 1.9, 1.6]}}, "reactions": [{"equation": "OH* + BuPO₃H₂ → O₂P(OH)Bu* + H₂O", "vibrations": "calculated", "over_its_transition_state_from_the_bound_molecule": {"log10_prefactor_per_second_at_250_C": 11.7, "arrhenius_activation_energy_eV_at_250_C": {"r²SCAN+rVV10": 0.79, "rev-vdW-DF2": 0.81, "optB88-vdW": 0.86, "HSE06-D3(BJ)": 0.86, "ωB97M-V": 0.79}, "log10_rate_constant_per_second": {"r²SCAN+rVV10": [2.3, 4.1, 5.3, 6.2], "rev-vdW-DF2": [2.1, 4.0, 5.2, 6.1], "optB88-vdW": [1.5, 3.5, 4.8, 5.8], "HSE06-D3(BJ)": [1.5, 3.5, 4.8, 5.7], "ωB97M-V": [2.3, 4.1, 5.3, 6.2], "spread": [0.8, 0.6, 0.5, 0.5]}}, "log10_reverse_rate_constant_per_second": {"r²SCAN+rVV10": [7.2, 7.9, 8.4, 8.8], "rev-vdW-DF2": [7.1, 7.8, 8.4, 8.7], "optB88-vdW": [6.5, 7.4, 8.0, 8.4], "HSE06-D3(BJ)": [6.5, 7.4, 8.0, 8.4], "ωB97M-V": [6.9, 7.7, 8.2, 8.6], "spread": [0.7, 0.5, 0.4, 0.4]}, "desorption_of_its_by_product": {"log10_prefactor_per_second_at_250_C": 15.2, "arrhenius_activation_energy_eV_at_250_C": {"r²SCAN+rVV10": 0.42, "rev-vdW-DF2": 0.34, "optB88-vdW": 0.41, "HSE06-D3(BJ)": 0.37, "ωB97M-V": 0.39}, "log10_rate_constant_per_second": {"r²SCAN+rVV10": [10.2, 11.2, 11.8, 12.3], "rev-vdW-DF2": [11.1, 11.9, 12.4, 12.8], "optB88-vdW": [10.3, 11.2, 11.9, 12.3], "HSE06-D3(BJ)": [10.8, 11.7, 12.2, 12.6], "ωB97M-V": [10.5, 11.5, 12.0, 12.5], "spread": [0.9, 0.7, 0.6, 0.5]}}, "log10_chance_that_a_colliding_molecule_reacts_before_it_leaves": {"r²SCAN+rVV10": [-2.9, -3.8, -4.4, -4.9], "rev-vdW-DF2": [-4.2, -4.9, -5.3, -5.6], "optB88-vdW": [-2.1, -3.2, -3.9, -4.4], "HSE06-D3(BJ)": [-2.9, -3.9, -4.5, -4.9], "ωB97M-V": [-2.8, -3.8, -4.4, -4.8], "spread": [2.1, 1.7, 1.4, 1.2]}, "log10_rate_per_site_per_second_if_it_were_the_only_reaction": {"r²SCAN+rVV10": [1.4, 0.5, -0.2, -0.6], "rev-vdW-DF2": [0.1, -0.6, -1.1, -1.4], "optB88-vdW": [1.4, 1.1, 0.4, -0.2], "HSE06-D3(BJ)": [1.1, 0.4, -0.2, -0.7], "ωB97M-V": [1.4, 0.5, -0.1, -0.6], "spread": [1.3, 1.7, 1.5, 1.2]}}, {"equation": "BuPO₃H₂ → O₂P(OH)Bu* + H*, by O–H scission, opening one of the face's Si–O bonds", "note": "By r²SCAN+rVV10 at 150 °C its product mostly falls back, so its rate rests on the assumed further step, and would be higher if that is quicker.", "vibrations": "calculated and estimated", "over_its_transition_state_from_the_bound_molecule": {"log10_prefactor_per_second_at_250_C": 11.7, "log10_rate_constant_per_second": {"r²SCAN+rVV10": [-7.7, -4.0, -1.5, 0.3], "rev-vdW-DF2": [-6.8, -3.3, -0.8, 0.9], "optB88-vdW": [-7.1, -3.5, -1.0, 0.7], "HSE06-D3(BJ)": [-8.3, -4.5, -1.9, 0.0], "ωB97M-V": [-7.6, -3.9, -1.4, 0.4], "spread": [1.5, 1.2, 1.1, 0.9]}}, "log10_rate_per_site_per_second_if_it_were_the_only_reaction": {"r²SCAN+rVV10": [-10.1, -11.3, -12.2, -12.8], "rev-vdW-DF2": [-10.7, -11.8, -12.6, -13.2], "optB88-vdW": [-8.9, -9.7, -10.8, -11.6], "HSE06-D3(BJ)": [-9.3, -10.4, -11.4, -12.2], "ωB97M-V": [-10.0, -11.2, -12.1, -12.7], "spread": [1.8, 2.1, 1.8, 1.6]}}]}, "run_times": ["placing of the adsorbate's starts, by geometry alone: 5 s on 4 vCPUs (AMD EPYC).", "relaxations with a learned potential, and not DFT, 2 runs (128 atoms): 2 to 51 s each on one shared H100.", "anneals by molecular dynamics, and relaxations with a learned potential, and not DFT, 3 runs (125 to 128 atoms): 35 to 66 s each on one shared H100.", "search for poses with the learned potential PET-MAD-S 1.6.0 and D3 (128 atoms): 1,845 s on 16 vCPUs (AMD EPYC).", "r²SCAN+rVV10 relaxation, with the learned potential PET-MAD choosing the steps, 15 runs (109 to 128 atoms): 38 to 136 s each on 16 vCPUs (AMD EPYC, Intel Xeon).", "r²SCAN+rVV10 single point, with a search for lower electronic states, 16 runs (109 to 128 atoms): 48 to 117 s each on 16 vCPUs (AMD EPYC, Intel Xeon).", "r²SCAN+rVV10 relaxation of a molecule in the DFT code, with the learned potential PET-MAD choosing the steps, 2 runs (3 to 19 atoms): 19 to 27 s each on 8 vCPUs (AMD EPYC).", "r²SCAN+rVV10 single point of a molecule in the DFT code, with a search for lower electronic states, 2 runs (3 to 19 atoms): 18 to 38 s each on 8 vCPUs (AMD EPYC).", "search for the step's paths with the learned potential PET-MAD and D3(BJ), 2 runs (128 atoms): 4,152 to 4,667 s each on 16 vCPUs (AMD EPYC).", "first guesses at the step's saddles with the learned potential PET-MAD and D3(BJ), 2 runs (128 atoms): 370 to 426 s each on 16 vCPUs (AMD EPYC, Intel Xeon).", "searches for saddles and their ends with a learned potential, and not DFT, 6 runs (128 atoms): 32 to 322 s each on one shared H100.", "turning groups about their bonds, with no energies, 2 runs: 2 s each on 4 vCPUs (AMD EPYC).", "checks of the proposed structures with the learned potential PET-MAD and D3(BJ), 2 runs (128 atoms): 312 to 489 s each on 8 vCPUs (AMD EPYC).", "r²SCAN+rVV10 search for saddles and their ends in the DFT code, with the learned potential PET-MAD choosing the steps, 3 runs (128 atoms): 761 to 1,224 s each on 16 vCPUs (AMD EPYC, Intel Xeon).", "rev-vdW-DF2 single point, with a search for lower electronic states, 4 runs (109 to 128 atoms): 44 to 59 s each on 16 vCPUs (AMD EPYC).", "optB88-vdW single point, with a search for lower electronic states, 4 runs (109 to 128 atoms): 37 to 79 s each on 16 vCPUs (AMD EPYC, Intel Xeon).", "HSE06-D3(BJ) single point, with a search for lower electronic states, 3 runs (109 to 128 atoms): 16 to 19 s each on one H200.", "ωB97M-V single point, with a search for lower electronic states, 3 runs (109 to 128 atoms): 30 to 37 s each on one H200.", "rev-vdW-DF2 single point of a molecule in the DFT code, with a search for lower electronic states, 2 runs (3 to 19 atoms): 12 to 21 s each on 8 vCPUs (AMD EPYC).", "optB88-vdW single point of a molecule in the DFT code, with a search for lower electronic states, 2 runs (3 to 19 atoms): 16 to 32 s each on 8 vCPUs (AMD EPYC, Intel Xeon).", "HSE06-D3(BJ) single point of a molecule in the DFT code, with a search for lower electronic states (19 atoms): 14 s on one H200.", "ωB97M-V single point of a molecule in the DFT code, with a search for lower electronic states (19 atoms): 15 s on one H200.", "HSE06-D3(BJ) single point of a molecule in the DFT code, with a search for lower electronic states (3 atoms): 18 s on 8 vCPUs (Intel Xeon).", "ωB97M-V single point of a molecule in the DFT code, with a search for lower electronic states (3 atoms): 65 s on 8 vCPUs (Intel Xeon).", "rev-vdW-DF2 single points on 4 structures in the DFT code, with a search for lower electronic states (128 atoms): 163 s on 16 vCPUs (AMD EPYC).", "optB88-vdW single points on 4 structures in the DFT code, with a search for lower electronic states (128 atoms): 167 s on 16 vCPUs (AMD EPYC).", "HSE06-D3(BJ) single points on 4 structures in the DFT code, with a search for lower electronic states (128 atoms): 59 s on one H200.", "ωB97M-V single points on 4 structures in the DFT code, with a search for lower electronic states (128 atoms): 132 s on one H200.", "rev-vdW-DF2 single points on 3 structures in the DFT code, with a search for lower electronic states (128 atoms): 200 s on 16 vCPUs (Intel Xeon).", "optB88-vdW single points on 3 structures in the DFT code, with a search for lower electronic states (128 atoms): 129 s on 16 vCPUs (AMD EPYC).", "HSE06-D3(BJ) single points on 3 structures in the DFT code, with a search for lower electronic states (128 atoms): 54 s on one H200.", "ωB97M-V single points on 3 structures in the DFT code, with a search for lower electronic states (128 atoms): 103 s on one H200.", "r²SCAN+rVV10 force constants by finite differences in the DFT code, 11 runs (109 to 128 atoms): 174 to 727 s each on 16 vCPUs (AMD EPYC).", "r²SCAN+rVV10 force constants by finite differences in the DFT code, 2 runs (3 to 19 atoms): 41 to 606 s each on 8 vCPUs (AMD EPYC).", "single points of a molecule or a capped cluster in HSE06-D3(BJ), ωB97M-V, r²SCAN+rVV10, in a triple-zeta basis, in the DFT code, 7 runs (3 to 28 atoms): 3 to 42 s each on 8 vCPUs (AMD EPYC, Intel Xeon).", "CCSD(T) of a molecule or a capped cluster in a triple-zeta basis, with MP2 in a quadruple-zeta one, in the DFT code, 2 runs (3 to 9 atoms): 5 to 20 s each on 8 vCPUs (AMD EPYC, Intel Xeon).", "CCSD(T) of a molecule or a capped cluster in a triple-zeta basis, with MP2 in a quadruple-zeta one, in the DFT code (19 atoms): 45 s on 16 vCPUs (AMD EPYC).", "CCSD(T) of a molecule or a capped cluster in a triple-zeta basis, with MP2 in a quadruple-zeta one, in the DFT code, 4 runs (25 to 28 atoms): 120 to 349 s each on 32 vCPUs (AMD EPYC, Intel Xeon).", "HSE06-D3(BJ) single point, with a search for lower electronic states (125 atoms): 315 s on 16 vCPUs (Intel Xeon).", "ωB97M-V single point, with a search for lower electronic states (125 atoms): 467 s on 16 vCPUs (AMD EPYC)."]}